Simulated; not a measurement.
{"formula": "CuIrF6", "space_group": "C2/c", "property": "altermagnetism and spin splitting", "method": {"name": "r²SCAN+U (U = 3 eV on Cu)", "program": "dft", "known_error": "Its classing of a given order agreed with a second analysis for all 137 antiferromagnets in our tests, so it is as sure as the calculated order and structure."}, "notes": ["The values leave out spin–orbit coupling.", "The remaining notes are on the crystal's structure and ground state.", "With spin–orbit coupling a gap in r²SCAN+U is usually too narrow, so it needn't be nearer the real one than the gap without.", "The magnetic orders were compared without spin–orbit coupling, which is strong on Ir, and can change which is lowest.", "r²SCAN+U can choose the wrong magnetic order, or give one to a crystal that really has none.", "Where Cu is beyond divalent, the gap and the moments can be false: r²SCAN with a U gave both to LaCuO₃, whose films are paramagnetic metals (Wang et al., arXiv:2504.07369, 2025).", "With a U, an order of the d orbitals can distort a crystal far more than it really does."], "caution": "The crystal's structure or ground state is in some doubt; see the notes after the results.", "values": {"is_altermagnet": false, "largest_spin_moment_within_a_sphere_μB": 0.78, "best_other_order_less_best_altermagnet_meV_per_magnetic_atom": -5.0}, "structure": {"cell": {"a": 4.87, "b": 8.566, "c": 9.327, "beta": 93.63}, "sites": [["Cu", "4e", 0, 0.3413, 0.25], ["Ir", "4a", 0, 0, 0], ["F", "8f", 0.1589, 0.1578, 0.1263], ["F", "8f", 0.178, 0.1633, 0.6252], ["F", "8f", 0.1859, 0.493, 0.1147]], "relaxed_in": "r²SCAN+U (U = 3 eV on Cu)", "starting_structure": "a calculated one from the Alexandria database"}, "ground_state": {"method": "r²SCAN+U", "program": "dft", "energy_above_hull_meV_per_atom": 0, "magnetic_order": "antiferromagnetic"}, "notes_on_the_results": {"notes": ["In the calculated order, spins are parallel out to 3.54 Å, and opposed in half of the Cu–Ir pairs at 3.74 Å and in none of the Ir–Ir pairs at 4.66 Å. The real crystal's pattern can be another.", "It isn't an altermagnet, since a translation takes one spin's atoms to the other's, which makes the two spins' bands the same at every k-point. Of the orders that were searched, the best altermagnet lies 5 meV per Cu or Ir atom higher. That compares the best order of each sort on the structure and k-points of the search's rougher runs, and so leaves out what each gains by relaxing.", "The remaining notes are on the crystal's structure and ground state.", "The crystal's relaxation began in space group P-31c with 16 atoms in the primitive cell, and didn't keep that symmetry.", "The ground state's band edges weren't searched for again with spin–orbit coupling, so its gap with that may be too wide.", "The crystal has moments on Ir, which has no U, and in our tests on such compounds the gap in r²SCAN+U was typically a third of HSE06's."]}}